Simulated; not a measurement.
{"material": "amorphous Al₀.₅Ti₀.₅O₁.₅N₀.₁₇ on monolayer WSe₂", "family": "amorphous insulators on monolayer channels", "design": {"channel": "WSe2", "host": "Al", "guest": "Ti", "share": 0.5, "nitrogen": 0.1}, "what": "one cell of amorphous Al₀.₅Ti₀.₅O₁.₅N₀.₁₇", "formula": "Al21Ti21N7O63", "method": "Quenched from the melt with the learned potential PET-MAD, which also gave the vibrations, and relaxed with its cell in r²SCAN (our DFT code). The gap with vibrations is from one snapshot, so its difference from the gap at rest is noisy. A gap is at Γ. It passes over one filled level for every 20 anions, and up to as many empty ones that are spread over fewer than ten atoms. The optical permittivity is from r²SCAN in VASP.", "check_against_measurements": {"summary": "This method failed its check, against 20 barriers for holes by photoemission on MoS₂ and WS₂ of one or more layers. A change of insulator was 1.31 eV off (root mean square), where 0.5 was allowed and predicting no change gives 1.28. The values were 1.0 eV off, and the worst, one each of TiO₂ and ZnO, 2.5 eV. Three changes of channel on silica were 0.95 eV off, against 0.57. Six conduction edges by internal photoemission were from 0.4 eV too low to 1.4 eV too high. These figures are from before hydrogen was tethered to the anions in the melt. The channel's gap, which the barrier for electrons subtracts, is unchecked, as are the density, the permittivity and the bonds.", "properties": {}}, "caveats": ["By our own rule, a cell is partly crystallised if its cations' strongest Bragg peak is over half a perfect crystal's. Glassy ones have 0.15 to 0.4 of it, and some lie between.", "The hybrid's gaps of these glasses can miss those of real films by about 2 eV either way. Silica's is 9.9 eV against a measured 8.9 (Afanas'ev and Stesmans, 2000)."], "quench_ps": 13.8, "partly_crystallised": false, "density_g_cm3": 3.112, "optical_permittivity_zz": 3.907, "gap_ev": {"r2scan": 2.896, "hse06": 3.971, "dielectric_dependent_pbe0": 4.783, "dielectric_dependent_pbe0_with_vibrations": 4.611}, "cations": {"Al": {"anions_around": 4.429, "median_bond_angstrom": 1.813}, "Ti": {"anions_around": 5.048, "median_bond_angstrom": 1.929}}, "largest_force_left_ev_angstrom": 0.038, "structure_from_learned_potential": {"lattice_angstrom": [[11.28, 0.0, 0.0], [0.0, 11.28, 0.0], [0.0, 0.0, 11.28]], "sites_fractional": [["O", 0.7471, 0.9582, 0.2714], ["O", 0.4286, 0.4532, 0.2455], ["O", 0.9607, 0.3296, 0.225], ["Al", 0.356, 0.465, 0.8099], ["O", 0.8604, 0.2567, 0.6181], ["Ti", 0.6918, 0.2412, 0.9911], ["Ti", 0.5419, 0.4783, 0.1447], ["O", 0.2658, 0.1481, 0.2021], ["Ti", 0.3648, 0.0145, 0.197], ["O", 0.9512, 0.5553, 0.661], ["O", 0.9107, 0.5737, 0.9174], ["O", 0.7109, 0.0766, 0.7094], ["N", 0.7921, 0.3688, 0.0686], ["O", 0.7409, 0.6647, 0.358], ["O", 0.6863, 0.589, 0.0175], ["Ti", 0.226, 0.4246, 0.5866], ["Al", 0.5628, 0.3558, 0.7077], ["Ti", 0.9501, 0.2893, 0.0464], ["O", 0.3088, 0.57, 0.5308], ["Ti", 0.9644, 0.5112, 0.5018], ["O", 0.8992, 0.55, 0.1836], ["Al", 0.9002, 0.648, 0.3163], ["Al", 0.3736, 0.523, 0.3826], ["Al", 0.3986, 0.7325, 0.1878], ["O", 0.5239, 0.9722, 0.663], ["O", 0.6598, 0.4853, 0.2584], ["O", 0.6022, 0.8601, 0.4428], ["O", 0.2988, 0.7518, 0.0611], ["Al", 0.4432, 0.2534, 0.9578], ["O", 0.6488, 0.375, 0.5524], ["N", 0.5412, 0.128, 0.9109], ["O", 0.2915, 0.2601, 0.0048], ["Al", 0.8732, 0.9068, 0.1807], ["O", 0.3257, 0.8677, 0.8335], ["N", 0.2712, 0.2779, 0.6502], ["O", 0.9189, 0.0201, 0.7855], ["Ti", 0.1879, 0.1509, 0.7383], ["O", 0.1438, 0.8273, 0.375], ["Al", 0.29, 0.7939, 0.3969], ["N", 0.6699, 0.0986, 0.4636], ["O", 0.8324, 0.4488, 0.4213], ["Al", 0.8411, 0.7031, 0.6111], ["O", 0.9276, 0.6816, 0.4803], ["O", 0.5493, 0.3308, 0.0504], ["O", 0.6839, 0.1059, 0.09], ["Ti", 0.6532, 0.9571, 0.5576], ["Al", 0.2171, 0.6328, 0.0002], ["Al", 0.319, 0.8879, 0.9824], ["Al", 0.4457, 0.6105, 0.599], ["N", 0.2989, 0.0514, 0.6753], ["O", 0.7177, 0.6086, 0.5931], ["O", 0.6904, 0.2961, 0.8058], ["Ti", 0.371, 0.1641, 0.5816], ["O", 0.7625, 0.782, 0.1446], ["Al", 0.9942, 0.1702, 0.282], ["Ti", 0.002, 0.631, 0.8058], ["O", 0.3209, 0.8376, 0.5381], ["O", 0.5033, 0.0825, 0.2458], ["O", 0.1434, 0.5503, 0.1078], ["O", 0.1105, 0.2017, 0.3897], ["O", 0.5156, 0.5672, 0.4585], ["O", 0.0668, 0.3847, 0.5381], ["O", 0.1236, 0.1147, 0.901], ["O", 0.5499, 0.7895, 0.2108], ["Ti", 0.0092, 0.8922, 0.3936], ["Al", 0.5601, 0.0992, 0.7537], ["O", 0.069, 0.3683, 0.9879], ["O", 0.1311, 0.6792, 0.8808], ["O", 0.6301, 0.8624, 0.9613], ["O", 0.3489, 0.8758, 0.2733], ["O", 0.4752, 0.4932, 0.6977], ["Ti", 0.6755, 0.8047, 0.3073], ["O", 0.337, 0.6632, 0.3167], ["Al", 0.0622, 0.4709, 0.2189], ["O", 0.3502, 0.1544, 0.4199], ["Ti", 0.8137, 0.1896, 0.7563], ["O", 0.9898, 0.9394, 0.5437], ["O", 0.0361, 0.1566, 0.1107], ["Ti", 0.3822, 0.872, 0.6813], ["O", 0.9321, 0.7663, 0.7327], ["O", 0.0627, 0.1518, 0.646], ["O", 0.4863, 0.6272, 0.0985], ["Ti", 0.9665, 0.0552, 0.9365], ["Ti", 0.7918, 0.3869, 0.2451], ["O", 0.4456, 0.9506, 0.0619], ["N", 0.8626, 0.1912, 0.9303], ["Al", 0.9145, 0.9137, 0.6746], ["O", 0.2241, 0.4936, 0.7319], ["Ti", 0.7464, 0.2443, 0.4735], ["O", 0.9747, 0.0114, 0.2788], ["O", 0.9022, 0.1969, 0.4155], ["O", 0.7792, 0.8581, 0.6077], ["O", 0.295, 0.3884, 0.4224], ["O", 0.1876, 0.3642, 0.2076], ["Al", 0.19, 0.1389, 0.053], ["Al", 0.0087, 0.2313, 0.5266], ["Ti", 0.6736, 0.5251, 0.4698], ["Al", 0.8274, 0.5339, 0.0404], ["O", 0.9303, 0.7955, 0.2791], ["Al", 0.2147, 0.4021, 0.0524], ["O", 0.3031, 0.5026, 0.9569], ["Ti", 0.6336, 0.7369, 0.06], ["O", 0.4677, 0.736, 0.681], ["O", 0.0379, 0.5484, 0.3539], ["O", 0.5148, 0.2129, 0.656], ["Ti", 0.2526, 0.2541, 0.3341], ["Al", 0.5837, 0.0047, 0.0078], ["O", 0.4479, 0.343, 0.8349], ["N", 0.7157, 0.2544, 0.3003], ["Ti", 0.6558, 0.0984, 0.287], ["O", 0.2362, 0.9902, 0.0631], ["O", 0.9211, 0.9447, 0.0381]]}, "structure_after_r2scan": {"lattice_angstrom": [[11.652, -0.148, 0.073], [-0.148, 11.275, -0.137], [0.073, -0.137, 10.879]], "sites_fractional": [["O", 0.7554, 0.9568, 0.2707], ["O", 0.4327, 0.453, 0.2373], ["O", 0.9633, 0.3378, 0.2201], ["Al", 0.3675, 0.4673, 0.8166], ["O", 0.869, 0.2555, 0.6239], ["Ti", 0.6872, 0.2422, 0.9921], ["Ti", 0.5499, 0.4825, 0.141], ["O", 0.2708, 0.1391, 0.1878], ["Ti", 0.3767, 0.03, 0.2501], ["O", 0.9812, 0.5432, 0.6776], ["O", 0.9013, 0.5893, 0.9239], ["O", 0.7016, 0.071, 0.7195], ["N", 0.7931, 0.3724, 0.0641], ["O", 0.7427, 0.6706, 0.3689], ["O", 0.6739, 0.5788, 0.0204], ["Ti", 0.2312, 0.419, 0.5835], ["Al", 0.5648, 0.3573, 0.7116], ["Ti", 0.9508, 0.2982, 0.0379], ["O", 0.3208, 0.5598, 0.5333], ["Ti", 0.9669, 0.5088, 0.5139], ["O", 0.8818, 0.5549, 0.1906], ["Al", 0.8987, 0.6483, 0.3257], ["Al", 0.3818, 0.5178, 0.3796], ["Al", 0.4037, 0.7381, 0.1939], ["O", 0.5151, 0.9812, 0.6513], ["O", 0.6592, 0.4799, 0.2661], ["O", 0.6027, 0.8664, 0.4419], ["O", 0.2995, 0.7544, 0.0721], ["Al", 0.4393, 0.2529, 0.9622], ["O", 0.6541, 0.3749, 0.5602], ["N", 0.5275, 0.127, 0.9144], ["O", 0.2872, 0.2612, 0.9966], ["Al", 0.8727, 0.9009, 0.1751], ["O", 0.3394, 0.8647, 0.8418], ["N", 0.274, 0.2674, 0.635], ["O", 0.9155, 0.0304, 0.7745], ["Ti", 0.1863, 0.1486, 0.7256], ["O", 0.1488, 0.8214, 0.3512], ["Al", 0.282, 0.7852, 0.4034], ["N", 0.6842, 0.1044, 0.4687], ["O", 0.8321, 0.4467, 0.4306], ["Al", 0.8217, 0.7178, 0.6068], ["O", 0.9215, 0.6699, 0.4934], ["O", 0.5515, 0.3297, 0.0539], ["O", 0.6729, 0.1034, 0.0892], ["Ti", 0.6542, 0.9663, 0.5608], ["Al", 0.2163, 0.6356, 0.0065], ["Al", 0.3056, 0.8937, 0.9948], ["Al", 0.454, 0.6086, 0.6006], ["N", 0.301, 0.049, 0.6716], ["O", 0.714, 0.6091, 0.606], ["O", 0.6876, 0.2898, 0.8133], ["Ti", 0.3748, 0.1552, 0.5738], ["O", 0.7599, 0.7783, 0.1374], ["Al", 0.9942, 0.1715, 0.2711], ["Ti", 0.9967, 0.645, 0.8126], ["O", 0.2912, 0.8191, 0.5569], ["O", 0.5193, 0.0876, 0.2676], ["O", 0.1421, 0.5471, 0.1123], ["O", 0.1113, 0.1977, 0.3772], ["O", 0.5218, 0.5593, 0.4575], ["O", 0.0737, 0.3827, 0.5311], ["O", 0.1148, 0.1309, 0.8856], ["O", 0.5539, 0.7967, 0.2123], ["Ti", 0.0243, 0.8986, 0.3761], ["Al", 0.5547, 0.1033, 0.7531], ["O", 0.0698, 0.3722, 0.9754], ["O", 0.1297, 0.6794, 0.8861], ["O", 0.6029, 0.8643, 0.9676], ["O", 0.3616, 0.8759, 0.2962], ["O", 0.486, 0.5002, 0.7071], ["Ti", 0.6802, 0.8059, 0.3087], ["O", 0.3412, 0.6592, 0.3209], ["Al", 0.071, 0.4656, 0.2267], ["O", 0.3397, 0.1272, 0.4015], ["Ti", 0.8124, 0.1812, 0.76], ["O", 0.9981, 0.9282, 0.534], ["O", 0.0352, 0.1632, 0.1007], ["Ti", 0.381, 0.8698, 0.6828], ["O", 0.9209, 0.7693, 0.7289], ["O", 0.0687, 0.1399, 0.6269], ["O", 0.4875, 0.6318, 0.1], ["Ti", 0.9683, 0.0586, 0.9351], ["Ti", 0.795, 0.3944, 0.2436], ["O", 0.4196, 0.9715, 0.0826], ["N", 0.8597, 0.1883, 0.9327], ["Al", 0.9178, 0.9157, 0.6665], ["O", 0.2408, 0.4787, 0.7352], ["Ti", 0.7586, 0.2513, 0.4754], ["O", 0.976, 0.0121, 0.2646], ["O", 0.9086, 0.2003, 0.4099], ["O", 0.7815, 0.8699, 0.5994], ["O", 0.3076, 0.3762, 0.4163], ["O", 0.1881, 0.3591, 0.2049], ["Al", 0.1882, 0.1318, 0.0401], ["Al", 0.0121, 0.2325, 0.5228], ["Ti", 0.6751, 0.5226, 0.473], ["Al", 0.8155, 0.5414, 0.0432], ["O", 0.9287, 0.7952, 0.2811], ["Al", 0.2123, 0.4012, 0.0438], ["O", 0.3047, 0.5082, 0.9626], ["Ti", 0.6259, 0.7361, 0.0573], ["O", 0.4773, 0.7453, 0.6665], ["O", 0.0349, 0.5502, 0.358], ["O", 0.5126, 0.2152, 0.6529], ["Ti", 0.2491, 0.2494, 0.3222], ["Al", 0.5584, 0.0069, 0.0169], ["O", 0.4521, 0.3456, 0.8396], ["N", 0.7295, 0.2539, 0.2985], ["Ti", 0.6713, 0.0981, 0.2851], ["O", 0.1909, 0.9789, 0.029], ["O", 0.9144, 0.9431, 0.0275]]}, "run_times": ["r²SCAN and HSE06 on the channel in our DFT code, 2 runs (3 to 12 atoms): 24 to 45 s each on 16 vCPUs (AMD EPYC, Intel Xeon).", "melt, quench and vibrations of the glass with PET-MAD, 6 runs (112 atoms): 2,227 to 2,305 s each on 4 vCPUs (AMD EPYC).", "r²SCAN relaxation of the glass in our DFT code, 6 runs (112 atoms): 220 to 938 s each on 16 vCPUs (AMD EPYC).", "levels of the glass in our DFT code, once with HSE06 and twice with dielectric-dependent PBE0, 6 runs (112 atoms): 280 to 652 s each on 16 vCPUs (AMD EPYC).", "melt and quench of the film with PET-MAD, 16 runs (145 atoms): 2,297 to 2,906 s each on 4 vCPUs (AMD EPYC, Intel Xeon).", "relaxation of the sheet on the film with PET-MAD and D3, 16 runs (181 atoms): 449 to 1,106 s each on 4 vCPUs (AMD EPYC, Intel Xeon).", "r²SCAN+rVV10 relaxation of the stack in our DFT code, 16 runs (181 atoms): 94 to 203 s each on 16 vCPUs (AMD EPYC, Intel Xeon)."]}